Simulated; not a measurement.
{"formula": "LaPS4", "space_group": "I4_1/acd", "property": "band gap under pressure", "method": {"name": "r²SCAN+rVV10, from cells of slightly less and more volume with the shape and atoms relaxed, at 0 K", "program": "dft", "known_error": "In our tests of r²SCAN on nine mostly stiff crystals without moments, the gap's dE/d ln V was on average 1.0 eV from the measured one and its dE/dP 7 meV per GPa, though a soft crystal's error per GPa can be many times that."}, "notes": ["The remaining notes are on the crystal's structure and ground state.", "The gap in r²SCAN+rVV10 is typically 20 to 30% too narrow, by our tests."], "caution": "The crystal's structure or ground state is in some doubt; see the notes after the results.", "values": {"gap_slope_with_pressure_meV_per_GPa": 26.9, "gap_slope_with_log_volume_eV": -1.05, "least_direct_gap_slope_with_log_volume_eV": -1.87, "hydrostatic_bulk_modulus_GPa": 39.2}, "structure": {"origin_choice": 2, "cell": {"a": 11.003, "c": 19.516}, "sites": [["La", "8a", 0, 0.25, 0.375], ["La", "8b", 0, 0.25, 0.125], ["P", "16e", 0.0363, 0, 0.25], ["S", "32g", 0.0703, 0.0017, 0.8356], ["S", "32g", 0.095, 0.112, 0.0018]], "relaxed_in": "r²SCAN+rVV10", "starting_structure": "a calculated one from the Materials Project"}, "ground_state": {"method": "r²SCAN+rVV10", "program": "dft", "energy_above_hull_meV_per_atom": 0, "band_gap_eV": 2.85, "magnetic_order": "none"}, "notes_on_the_results": {"notes": ["With 2% less and more volume (steps of 0.02 in ln V), and the shape and atoms relaxed, the pressure changes by +0.82 and −0.75 GPa, which is a bulk modulus of 39.2 GPa. Each 1% of volume changes a by 0.40% and c by 0.21%.", "The r²SCAN+rVV10 gap changes by +20 meV when squeezed and by −22 meV when stretched, so dE/d ln V is −1.05 eV and dE/dP is 26.9 meV per GPa.", "The least direct gap changes by +37 meV when squeezed and by −38 meV when stretched, so its dE/d ln V is −1.87 eV and its dE/dP is 47.7 meV per GPa.", "The remaining notes are on the crystal's structure and ground state.", "Learned potentials relaxed some other structures of this formula and put them higher, and DFT didn't calculate them, so one may still be lower."]}, "run_times": {"this_property": ["r²SCAN+rVV10 relaxation in a fixed cell, 5 runs (48 atoms, 32 k-points): from 20 s (1 step) to 46 s (4 steps) on 16 vCPUs (AMD EPYC), summing to 3.0 min.", "r²SCAN+rVV10 single point with band energies, 3 runs (48 atoms, bands at 13 k-points): from 17 s (2×2×2 k-mesh) to 20 s (16 k-points) on 16 vCPUs (AMD EPYC), summing to 56 s.", "Together these used 63 vCPU-minutes."]}}